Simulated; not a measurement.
{"formula": "NdMoO4Br", "space_group": "P-1", "property": "point defect", "of": {"defect": "Mo vacancy", "site_is_one_of": [["Mo", "2i", 0.2343, 0.8191, 0.1341], ["Mo", "2i", 0.2745, 0.5895, 0.6314]]}, "method": {"name": "r²SCAN supercell at one k-point, searched from several starting structures in PBEsol, corrected for its size, and set against HSE06's band edges", "program": "VASP 6.6.1, with our DFT code for the band edges and the permittivity, and pydefect 0.10.1 for the correction"}, "notes": ["Charges from +2 to −6 were calculated, in a supercell of 56 atoms whose images lie 10.0 Å apart. There, at one mean-value k-point, away from Γ, VASP relaxed 71 defect structures with PBEsol, and then, with r²SCAN, the best at each charge that the defect held. A relaxation stops, often at its first step in the second functional, once it is predicted to gain under 4 meV more in the first or 8 meV in the second, and that gain is counted. One that runs out of steps may have up to 50 meV left. The size correction (after Kumagai and Oba) uses a static permittivity of 8.5 to 10.4 by axis.", "The remaining notes are on the crystal's structure and ground state.", "Nd is calculated as trivalent, with its 4f electrons held in the core, so their moment and levels are left out. Its PAW file is pslibrary's, regenerated with an added f projector that was set by agreement with VASP.", "The gap in r²SCAN is usually too narrow, but the 4f levels that are left out, above all Pr's and Tb's, can really lie inside a wide gap, and make the real one narrower still."], "caution": "Some of these results are doubtful; see the notes after them.", "structure": {"cell": {"a": 6.975, "b": 7.435, "c": 11.295, "alpha": 106.49, "beta": 106.85, "gamma": 92.25}, "sites": [["Nd", "2i", 0.1032, 0.3577, 0.2319], ["Nd", "2i", 0.1428, 0.1256, 0.731], ["Mo", "2i", 0.2343, 0.8191, 0.1341], ["Mo", "2i", 0.2745, 0.5895, 0.6314], ["O", "2i", 0.109, 0.021, 0.1794], ["O", "2i", 0.1246, 0.6628, 0.1994], ["O", "2i", 0.1635, 0.7932, 0.6972], ["O", "2i", 0.1761, 0.7326, 0.9652], ["O", "2i", 0.1815, 0.509, 0.4612], ["O", "2i", 0.19, 0.4295, 0.7025], ["O", "2i", 0.4629, 0.3683, 0.3218], ["O", "2i", 0.4957, 0.8685, 0.2066], ["Br", "2i", 0.2449, 0.0338, 0.4827], ["Br", "2i", 0.3056, 0.288, 0.0196]], "relaxed_in": "r²SCAN", "starting_structure": "a calculated one from the Materials Project"}, "values": {"stable_charges": null, "transition_levels": null, "formation_energy_with_fermi_level_at_valence_band_top_eV": null, "formation_energy_with_fermi_level_in_mid_gap_eV": null}, "ground_state": {"method": "r²SCAN", "program": "our DFT code", "energy_above_hull_meV_per_atom": 0, "magnetic_order_without_4f_moments": "none"}, "notes_on_the_results": {"notes": ["The band edges are HSE06's, by our DFT code, 3.1 eV apart. Aligned by the mean electrostatic potential, HSE06's valence-band top lies 0.41 eV below r²SCAN's, and its conduction-band bottom 0.33 eV above r²SCAN's, whose gap is 2.32 eV with the supercell's settings. The 4f electrons of Nd are held in the core, so any band edge, level or trapping that they would bring is left out. Unless it is said below, a deep level stays put while those edges move, so its depth changes by that edge's shift.", "The defect's levels aren't settled, since at a charge of −4 and −6 the whole cell rearranged. Started from the same rearrangement, the perfect supercell gains nothing that matters in PBEsol, so the rearrangement is the defect's own, and reaches too far for this cell.", "The study goes on without counting those runs of the defect, so none of the numbers below is settled. That leaves no calculated state at a charge of −6, though one there may be stable. It may lie far lower, so any formation energy below may be far too high, and any charge beyond those that were calculated is a guess. As the Fermi level rises through the gap, the defect's charge goes from +1 to −1, then −3. (+1/−1) lies 0.97 eV above the valence-band top and 2.10 eV below the conduction-band bottom. It takes more than one electron at once (negative U), and there the charge 0 lies 0.32 eV higher. (−1/−3) lies 1.15 eV above the valence-band top and 1.92 eV below the conduction-band bottom. It takes more than one electron at once (negative U), and there the charge −2 lies 0.23 eV higher.", "At a charge of −3, with one unpaired electron and 95% of the atoms' spin on two O, one Nd atom nearby moves 3.0 Å, into the empty site, and then has 4 O at 2.16 to 2.53 Å and 1 Br at 3.01 Å, and two O have formed a bond of 1.34 Å. At a charge of −1, with one unpaired electron and 83% of the atoms' spin on two O, one O atom nearby moves 2.0 Å, into the empty site, and then has 2 O at 1.31 to 1.40 Å. At a charge of +1, with one unpaired electron and 93% of the atoms' spin on three O, one O atom nearby moves 2.3 Å, into the empty site, and then has 2 O at 1.36 Å, while one other O atom moves 1.9 Å away from the site, and 5 atoms have between them formed 2 O–O bonds of 1.36 Å and 1 Br–O bond of 1.78 Å.", "Formation energy, not settled: 9.68 eV with the Fermi level in mid-gap (10.04 eV at the valence-band top and 5.08 eV at the conduction-band bottom), under the conditions of growth that favour the defect most, with a chemical potential, counted from the element at 0 K, of −1.31 eV for Mo, in equilibrium with Br₂ gas at 1000 K and 1 bar, solid Nd₂Mo₃O₁₂ from the Materials Project and solid NdOBr from the Materials Project. Under the conditions that favour it least, it costs 0.10 eV more. The competing phases have Nd only as trivalent, so a real phase with another valence could raise the defect's least cost.", "At a charge of −1 the defect can capture an electron from the conduction-band bottom, which frees 1.68 eV. Its luminescence isn't settled, since its levels aren't, so these numbers are only for information. The atoms then rearrange, by 37.4 amu^½ Å in mass-weighted distance, and give 1.94 eV to phonons, which is more than that, so it gives off no light. Of that relaxation, 0.71 eV is the correction for the cell's size, mostly for the ions' polarisation beyond it. The motion and its forces are only those within the cell. An atom moves by 1.5 Å or more, so that distance is too long if a like site lies nearer. By the forces that set off that motion, the phonons' mean energy is 60 meV, and so the Huang–Rhys factor is 32. The two states' parabolas cross 0.01 eV up, which is the classical barrier to capture without light. Any error in HSE06's gap passes into these energies. This capture is at the level (−1/−2), 1.38 eV above the valence-band top and 1.68 eV below the conduction-band bottom. That isn't among the levels above, since the state at a charge of −2 misses being stable by 0.23 eV where it comes nearest. In that state, one Nd atom nearby moves 2.7 Å towards the site, and then has 5 O at 2.15 to 2.58 Å and 2 Br at 3.01 to 3.09 Å, and 3 atoms have between them formed 2 O–O bonds of 1.46 to 1.50 Å.", "At a charge of +2, −2, −4 and −6 at least one starting structure didn't settle, or rearranged the whole cell, and is left out. It didn't settle on every site, so a lower one may have been missed. At a charge of −4 or above, the vacancy's holes can bond the anions around it in many ways. So further starting structures brought those anions together, or moved one towards the empty site. The most promising new structures, if any, were also relaxed in r²SCAN, and count where it finds them clearly lower. A still lower one isn't ruled out.", "These further numbers aren't settled. States at a charge of −4 and −6 aren't counted, since the whole cell rearranged. If they are counted, then by r²SCAN's own states, at +2, +1, 0, −1, −2, −3, −4 and −6, (−3/−4) lies 0.03 eV below the conduction-band bottom, and the uncounted state at a charge of −6 misses being stable by 1.31 eV.", "At a charge of −3 it has in effect become Nd on Mo's site beside a vacancy of Nd. No barrier to that change was calculated, so a plain vacancy may persist, with other levels. Only the nearest neighbours are listed, so longer bonds may be left out.", "Another form of this crystal is 2 meV per atom lower, so this one may be unstable to a distortion that this supercell can't hold."], "on_the_method": {"known_error": "This sort of defect wasn't checked systematically, but donors' levels deeper than 0.1 eV were 0.4 eV from measured ones on average, and anion vacancies' 0.6 eV; formation energies were 0.5 eV off for Schottky and Frenkel pairs, nearly all in halides, and a like calculation of neutral oxygen vacancies was 0.8 eV off."}}, "run_times": {"this_property": ["Our DFT code, r²SCAN single point (28 atoms, 24 k-points): 8 s on 16 vCPUs (AMD EPYC).", "Our DFT code, HSE06 single point with band energies (28 atoms, 24 k-points, bands at 3 k-points): 5.3 min on 32 vCPUs (Intel Xeon).", "Our DFT code, r²SCAN single point with band energies (28 atoms, 48 k-points, bands at 4 k-points): 14 s on 16 vCPUs (AMD EPYC).", "Our DFT code, r²SCAN DFPT Γ-point phonons, permittivity and Born charges with their ground state (28 atoms, 36 k-points, 144-point k-mesh for the field's response in a reduced basis): 98 min on 16 vCPUs (AMD EPYC).", "pydefect, finite-size charge corrections, 76 runs: 1 to 4 s each on 4 vCPUs, summing to 3.2 min.", "Its runs, timed or not, include those on the perfect crystal, and any on an element, but not those behind its hull of competing phases."]}}